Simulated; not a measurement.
{"formula": "Gd4Ni6Al23", "space_group": "C2/m", "property": "magnetic ground state among collinear orders", "method": {"name": "r²SCAN", "program": "dft", "known_error": "On compounds whose moments are Gd's in our tests, it told rightly whether a magnet has a net moment or is an antiferromagnet in 74 of 88, and gave a net moment to 14 of the 68 antiferromagnets. Its competing phases and elements may have used any of our builds. Put on one zero, their energies agreed within 0.13 meV per atom in nine of ten, but about one magnetic run in fifty ended in another state."}, "notes": ["The moments are spins alone, and a site's is that within a sphere whose radius is about 0.4 of its atom's shortest bond.", "A label such as Gd1 counts that element's sites, in the structure's order.", "r²SCAN can choose the wrong magnetic order in a metal."], "caution": "Some of these results are doubtful; see the notes after them.", "values": {"magnetic_order": "antiferromagnetic", "kind_of_order_is_decided_in_this_method": true, "net_moment_μB_per_formula_unit": 0.0, "site_moments_μB": {"Gd1": [7.12, -7.12], "Gd2": [7.14, -7.14]}, "list_of_orders": [{"order": "the ground state's order (spins opposed in none of the Gd1–Gd1 pairs at 4.06 Å, all of the Gd1–Gd2 pairs at 4.73 Å, all of the Gd2–Gd2 pairs at 4.77 Å, none at 5.69 Å and all of the Gd1–Gd1 pairs at 8.02 Å)", "energy_meV_per_magnetic_atom": -16.5}, {"order": "spins opposed in none of the Gd1–Gd1 pairs at 4.06 Å, all of the Gd1–Gd2 pairs at 4.73 Å, all of the Gd2–Gd2 pairs at 4.77 Å, none at 5.69 Å and none of the Gd1–Gd1 pairs at 8.02 Å", "energy_meV_per_magnetic_atom": -15.9}, {"order": "spins opposed in none of the Gd1–Gd1 pairs at 4.06 Å, all of the Gd1–Gd2 pairs at 4.73 Å, all of the Gd2–Gd2 pairs at 4.77 Å, all at 5.69 Å and none of the Gd1–Gd1 pairs at 8.02 Å", "energy_meV_per_magnetic_atom": -13.0}, {"order": "spins opposed in all of the Gd1–Gd1 pairs at 4.06 Å, none of the Gd1–Gd2 pairs at 4.73 Å, all of the Gd2–Gd2 pairs at 4.77 Å, half at 5.69 Å and half of the Gd1–Gd1 pairs at 8.02 Å", "energy_meV_per_magnetic_atom": -10.4}, {"order": "parallel spins", "energy_meV_per_magnetic_atom": 0}]}, "structure": {"cell": {"a": 15.812, "b": 4.064, "c": 18.182, "beta": 112.97}, "sites": [["Gd", "4i", 0.2646, 0, 0.718], ["Gd", "4i", 0.428, 0, 0.0934], ["Ni", "4i", 0.0073, 0, 0.6355], ["Ni", "4i", 0.227, 0, 0.8984], ["Ni", "4i", 0.3107, 0, 0.4326], ["Al", "2a", 0, 0, 0], ["Al", "4i", 0.0808, 0, 0.1872], ["Al", "4i", 0.09, 0, 0.5501], ["Al", "4i", 0.0907, 0, 0.7794], ["Al", "4i", 0.1446, 0, 0.3581], ["Al", "4i", 0.2023, 0, 0.0209], ["Al", "4i", 0.2549, 0, 0.5459], ["Al", "4i", 0.2758, 0, 0.1759], ["Al", "4i", 0.3766, 0, 0.9045], ["Al", "4i", 0.3913, 0, 0.3384], ["Al", "4i", 0.4316, 0, 0.5602], ["Al", "4i", 0.4679, 0, 0.7178]], "relaxed_in": "r²SCAN", "starting_structure": "a calculated one from the Open Quantum Materials Database"}, "ground_state": {"method": "r²SCAN", "program": "dft", "energy_above_hull_meV_per_atom": 1}, "notes_on_the_results": {"notes": ["By their coarse meshes of k-points, the list's energies can be several meV off.", "Spins are parallel out to 4.06 Å, and opposed in all of the Gd1–Gd2 pairs at 4.73 Å and in all of the Gd2–Gd2 pairs at 4.77 Å.", "This is the lowest state found from 22 collinear starts. The list's distances and energies, per Gd, are from rougher runs with fewer k-points, on the structure relaxed from parallel spins. With the full k-points, and relaxed only where that promised a gain, this state lies 17.2 meV per Gd below parallel spins. Relaxing this order promised next to no gain, so its structure is the one to which the parallel start relaxed. The list leaves out further states, from −11.8 up."]}}